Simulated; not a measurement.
{"formula": "Sr2RhPd3In4", "space_group": "P-4m2", "property": "orbital make-up of the electronic states", "method": {"name": "r²SCAN, with Löwdin's projections of the states", "program": "our DFT code", "known_error": "In our tests on 61 crystals, our DFT code and VASP agreed within 0.05 eV on a centre and 1 point on a share nine times in ten, but another choice of orbitals often changes a share by 10 to 60% of itself, and typically moves a centre by 0.1 eV, or by 0.3 for an early metal's d and 0.7 for a metal's p."}, "notes": ["Our DFT code projects the states on free atoms' orbitals, made orthogonal by Löwdin's method, and our own script averages over energy, so counts and shares are approximate.", "A shell's centre is the mean energy of the middle 80% of its filled states, over all its element's atoms, and its marks are the means around their 10% and 90% points. Its count includes its share of the bonds, so a formally empty shell has one too.", "Energies are from the Fermi level, and states are counted down to −12 eV, or −17 for In 5s and In 5p. A shell may have gaps between its marks, so its centre is a mean and needn't be a level. Weight in a distant band can pull a mark far out, and the centre too.", "Densities of states are of both spins, and are converged to about 5%, except beside narrow peaks and in dips. Those at the Fermi level are averaged over about 0.1 eV, so beside a steep edge they take in its tail.", "The rest of the states lies in shells that aren't named, such as most elements' outer s, or in no orbital, as between the atoms. Most metals' empty p shells aren't projected on, so their neighbours' counts and shares take in part of that weight.", "The empty d shell of Sr is projected on for the shares, and not for the counts.", "The d shell of Sr is wide enough to take in part of the neighbours' states, so its weight at the Fermi level can be too high.", "These states are calculated without spin–orbit coupling, which would split In 5p."], "values": {"filled_shells": {"Rh 4d": {"electrons_per_atom": 8.6, "centre_eV": -2.0, "lower_mark_eV": -3.4, "upper_mark_eV": -1.2}, "Pd 4d": {"electrons_per_atom": 9.4, "centre_eV": -3.14, "lower_mark_eV": -4.1, "upper_mark_eV": -2.1}, "In 5s": {"electrons_per_atom": 1.3, "centre_eV": -5.72, "lower_mark_eV": -7.6, "upper_mark_eV": -1.5}, "In 5p": {"electrons_per_atom": 2.2, "centre_eV": -2.55, "lower_mark_eV": -5.3, "upper_mark_eV": -0.4}}, "states_at_the_fermi_level_per_eV_per_atom": 0.5, "mean_states_per_eV_per_atom_in_ranges_from_the_fermi_level": {"−1.5 to 0 eV": 0.46, "−0.3 to 0 eV": 0.45, "0 to 0.3 eV": 0.58, "0 to 1.5 eV": 0.5}, "shares_at_the_fermi_level_percent": {"In 5p": 45, "Sr 4d": 16, "Pd 4d": 13, "Rh 4d": 12, "In 5s": 6, "the rest": 8}, "states_at_the_fermi_level_per_eV_per_atom_of_its_element": {"Sr 4d": 0.4, "Rh 4d": 0.59, "Pd 4d": 0.22, "In 5s": 0.069, "In 5p": 0.55}}, "structure": {"cell": {"a": 4.595, "c": 10.943}, "sites": [["Sr", "2g", 0, 0.5, 0.2382], ["Rh", "1a", 0, 0, 0], ["Pd", "1b", 0.5, 0.5, 0], ["Pd", "2g", 0, 0.5, 0.6341], ["In", "1c", 0.5, 0.5, 0.5], ["In", "1d", 0, 0, 0.5], ["In", "2g", 0, 0.5, 0.8776]], "relaxed_in": "r²SCAN", "starting_structure": "a calculated one from the Alexandria database"}, "ground_state": {"method": "r²SCAN", "program": "our DFT code", "energy_above_hull_meV_per_atom": 31, "magnetic_order": "none"}, "notes_on_the_results": {"notes": ["Within 1.5 eV of the Fermi level the density of states, per eV and atom and averaged over about 0.1 eV, is highest (0.86) at the lower end of that range. Within 1.5 eV of the Fermi level it is lowest (0.35) at −0.50 eV."]}, "run_times": {"this_property": ["Our DFT code, r²SCAN single point with density of states, 2 runs (10 atoms, 256 k-points, 1,176-point k-mesh for the density of states): 36 to 40 s each on 16 vCPUs (AMD EPYC).", "Of these, the runs added for the analysis of the shells (methods run: r²SCAN) used 9.6 vCPU-minutes.", "Of these, the runs added for the analysis of the Fermi level (methods run: r²SCAN) used 11 vCPU-minutes.", "A calculation may also rest on runs that weren't added for it."]}}